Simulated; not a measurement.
{"material": "amorphous Si₆₅N₃₅ at 2.564 g/cm³", "nominal_atomic_percent": {"N": 35.0, "Si": 65.0}, "how_its_cells_were_made": "Learned potentials (NEPs) cooled 6 melts of about 99 atoms (starting temperature 3300 to 3500 K) at 5.8 to 24 K/ps, at the stated density. Of several coolings of each, the amorphous one of lowest energy was annealed by the learned potential PET-MAD. The amorphous ones were 6 from NEP89. VASP, in r²SCAN+rVV10 without spin, then relaxed each glass's atoms at 0 K. Springs hindered gas molecules from forming while it was hot. The density is an input. So fast a quench leaves far more dangling bonds than a real film has, and the composition may really crystallise or unmix.", "cell": "Number 5 of 6. One cell's values scatter about the glass's.", "atoms_in_the_cell": {"N": 36, "Si": 66}, "structure": {"method": "A learned potential's quench, last relaxed in r²SCAN+rVV10 by our DFT code.", "cubic_cell_side_angstrom": 11.516, "positions_angstrom": {"N": [[3.34, 10.91, 7.0], [10.15, 6.72, 9.73], [0.88, 11.5, 5.74], [3.74, 9.24, 2.74], [9.19, 9.41, 9.34], [5.45, 7.18, 3.43], [1.81, 0.58, 8.32], [9.22, 4.18, 5.31], [2.59, 2.12, 6.26], [9.24, 8.54, 4.77], [2.16, 4.7, 7.56], [4.94, 1.62, 7.7], [8.12, 6.35, 3.19], [11.31, 9.75, 10.6], [10.67, 0.2, 8.81], [7.8, 0.35, 7.93], [5.95, 11.44, 5.75], [4.65, 9.01, 5.39], [0.38, 2.79, 9.23], [6.91, 2.66, 6.5], [9.0, 2.4, 9.22], [0.55, 9.4, 7.73], [6.88, 7.38, 5.7], [10.1, 6.14, 1.16], [8.42, 9.59, 6.78], [3.16, 4.5, 5.06], [4.35, 6.43, 6.61], [10.07, 1.75, 6.62], [6.25, 4.83, 4.89], [8.93, 7.09, 7.63], [10.08, 4.23, 10.87], [1.33, 0.54, 10.85], [0.27, 3.84, 5.53], [3.4, 11.41, 4.46], [10.33, 4.51, 7.92], [6.29, 9.98, 3.31]], "Si": [[1.57, 5.76, 10.68], [5.49, 3.3, 7.38], [4.22, 6.29, 2.56], [3.08, 10.82, 2.87], [8.82, 7.99, 3.18], [5.37, 7.89, 6.52], [5.0, 4.65, 1.14], [10.68, 4.55, 2.16], [6.72, 6.38, 4.27], [5.61, 2.22, 1.6], [0.77, 10.49, 2.33], [7.6, 2.6, 10.33], [1.57, 10.79, 7.18], [5.06, 8.82, 3.73], [0.6, 1.09, 9.36], [7.31, 1.9, 3.3], [5.41, 6.03, 10.74], [2.14, 1.0, 4.99], [4.75, 10.64, 10.3], [2.8, 4.28, 0.46], [2.46, 5.6, 3.91], [2.99, 8.07, 1.67], [7.77, 10.14, 8.23], [8.24, 5.77, 1.45], [0.58, 6.95, 4.72], [4.37, 10.67, 5.68], [8.7, 7.63, 9.35], [11.04, 0.86, 3.1], [10.89, 10.0, 8.95], [1.59, 1.99, 2.92], [9.02, 10.27, 5.3], [7.52, 3.55, 5.11], [2.85, 6.39, 7.6], [1.44, 4.2, 2.31], [10.37, 7.89, 1.51], [3.5, 1.15, 1.61], [4.7, 4.86, 5.83], [7.0, 11.24, 4.33], [0.76, 7.63, 7.11], [7.36, 9.4, 2.02], [9.34, 1.14, 8.11], [8.39, 7.98, 6.24], [10.75, 5.8, 11.04], [1.72, 3.98, 9.11], [3.58, 3.01, 10.15], [10.34, 3.47, 6.46], [3.28, 1.08, 7.52], [10.31, 3.51, 9.35], [5.84, 8.96, 8.76], [6.46, 0.72, 11.26], [1.12, 10.43, 11.47], [5.74, 3.96, 9.6], [8.98, 3.53, 0.63], [6.45, 1.03, 6.98], [10.74, 0.48, 5.46], [1.99, 3.75, 6.09], [3.1, 0.84, 10.84], [3.11, 9.08, 11.07], [7.25, 7.39, 11.4], [8.29, 11.11, 0.76], [10.4, 6.26, 8.04], [3.38, 7.07, 9.84], [10.7, 4.9, 4.48], [0.8, 8.18, 2.66], [9.71, 9.52, 11.23], [9.16, 1.49, 1.86]]}}, "density": {"method": "It's an input.", "g_per_cm3": 2.56}, "pressure": {"method": "The static pressure at that density, in r²SCAN+rVV10 by our DFT code.", "known_error": "It was within 1.5 GPa of VASP's in 19 films. It depends on the quench, and isn't a prediction of a deposited film's stress.", "gpa": -3.7}, "thermal_conductivity": {"method": "Calculated by the harmonic theory of Allen and Feldman, in r²SCAN+rVV10 without spin, by our plane-wave PAW DFT code. That relaxed the cell's atoms again at its volume, to 0.003 eV/Å, and found its force constants by perturbation theory, at 500 eV and the k-point (¼, ¼, ¼). They were interpolated to 4×4×4 wavevectors, with the long-ranged forces of the Born charges. A mode's diffusivity sums its couplings to the others by the heat flux, and we gave that sum's delta function a Gaussian's standard deviation of 1.4 meV, which is four spacings of the lower half of the modes. The modes have Bose–Einstein statistics, and the structure is frozen at every temperature. Anharmonicity, the long free paths of sound waves, any electrons' heat and a film's interfaces are left out.", "known_error": "It failed its check, and can read far too low. For 17 films of silicon nitride, silicon and carbon at room temperature, it gave a median 0.7 of the measured value, and 0.4 to 1.0 for eight in ten. It told them apart no better than one constant does. Hydrogenated silicon came out at a third of the measured value, and a bulk diamond-like carbon at under a tenth. Three carbon films read 0.8 to 1.5 at room temperature, and 0.4 to 0.9 at 100 K.", "cautions": ["Some of these results are doubtful; see the notes after them."], "at_300_k_w_per_m_k": 0.934, "along_x_y_and_z_at_300_k_w_per_m_k": [0.954, 0.994, 0.853], "by_temperature_w_per_m_k": {"100 K": 0.456, "150 K": 0.657, "200 K": 0.789, "250 K": 0.875, "300 K": 0.934, "400 K": 1.01, "500 K": 1.04, "600 K": 1.07}, "notes_on_the_results": {"cautions": ["In this cell, halving or doubling the Gaussian changes the value at 100 K by 17%."]}}, "dielectric_response": {"method": "Perturbation theory in r²SCAN+rVV10 by our DFT code, on a shifted 2×2×2 mesh, with the ions' part from the harmonic modes at Γ. One soft mode can dominate that part in a cell.", "known_error": "These weren't checked against measurements, and defect levels in a quenched cell's gap can inflate them. In 16 cells the electronic constant was a median 7% above that of a method in VASP, and the static one 11%.", "electronic_dielectric_constant": 10.2, "static_dielectric_constant": 13.8, "mean_born_charges_e": {"N": -3.13, "Si": 1.7}}, "run_times": ["r²SCAN+rVV10 relaxation, perturbation theory with a field and Allen–Feldman sums in our DFT code (102 atoms): 807 s on 16 vCPUs (AMD EPYC)."]}